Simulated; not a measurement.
{"formula": "TiPd3Al2", "space_group": "P4/mmm", "property": "relaxed structure and formation energy", "method": {"name": "r²SCAN", "program": "dft", "known_error": "On alloys and other crystals with few anions or none in our tests, it missed measured formation enthalpies by 0.05 eV per atom and volumes by 1.5% on average. Its competing phases and elements may have used any of our builds. Put on one zero, their energies agreed within 0.13 meV per atom in nine of ten, but about one magnetic run in fifty ended in another state."}, "notes": ["A learned potential took the relaxation's first steps, and DFT finished it. No distortion of lower symmetry was looked for, except any that an order of spins or orbitals brings, so the crystal may be unstable against one.", "The hull is built from a list of measured and predicted phases of these elements, in the same method. Most of those were relaxed by a learned potential and then loosely by DFT, which in a few left the potential's cell as it was.", "In our tests the cohesive energies of 22 transition metals missed by 0.4 eV per atom on average, and a compound carries its elements' errors in proportion.", "The states at the Fermi level are averaged over about 0.1 eV.", "A label such as Pd1 counts that element's sites, in the structure's order.", "The formation energy is relative to ω-Ti (lower in r²SCAN than its usual form), fcc Pd (ferromagnetic in r²SCAN, unlike the real metal; the moments lower that metal by about 10 meV per Pd atom) and fcc Al.", "Our list of phases has no other structure of this formula, so none was compared.", "r²SCAN can give a metal moments that are too large, or that the real one lacks, and can choose the wrong order."], "caution": "Some of these results are doubtful; see the notes after them.", "structure": {"cell": {"a": 2.978, "c": 9.934}, "sites": [["Ti", "1a", 0, 0, 0], ["Pd", "1d", 0.5, 0.5, 0.5], ["Pd", "2h", 0.5, 0.5, 0.1886], ["Al", "2g", 0, 0, 0.3399]], "relaxed_in": "r²SCAN", "before_relaxation": {"source": "a calculated one from the Alexandria database", "space_group": "P4/mmm", "cell": {"a": 2.993, "c": 10.043}, "sites": [["Ti", "1a", 0, 0, 0], ["Pd", "1d", 0.5, 0.5, 0.5], ["Pd", "2h", 0.5, 0.5, 0.1863], ["Al", "2g", 0, 0, 0.3397]]}}, "values": {"formation_energy_eV_per_atom": -0.793, "energy_above_hull_meV_per_atom": 31, "cohesive_energy_eV_per_atom": 4.82, "band_gap_eV": 0.0, "states_at_fermi_level_per_eV_per_atom": 0.57, "unenhanced_sommerfeld_coefficient_mJ_per_K2_per_mol_of_atoms": 1.34, "density_g_per_cm3": 7.94, "volume_Å3_per_atom": 14.68, "magnetic_order": "antiferromagnetic", "kind_of_order_is_decided_in_this_method": false, "net_moment_μB_per_formula_unit": 0.0, "dimensions_of_bonding": 3, "is_polar": false, "nearest_neighbours_Å": {"Pd–Al": 2.59, "Ti–Pd": 2.82}, "neighbours": {"Ti": "8 Pd at 2.82 Å and 4 Ti at 2.98 Å", "Pd1": "8 Al at 2.64 Å and 4 Pd at 2.98 Å", "Pd2": "4 Al at 2.59 Å, 4 Ti at 2.82 Å and 4 Pd at 2.98 Å", "Al": "8 Pd (4 at 2.59 and 4 at 2.64 Å) and 4 Al at 2.98 Å"}, "shortest_distances_of_other_pairs_Å": {"Ti–Al": 3.38}, "lowest_mixture_of_other_formulas": [{"formula": "Pd2TiAl", "space_group": "Fm-3m", "share_of_atoms": 0.667, "formation_energy_eV_per_atom": -0.774, "structure_is_from": "the Materials Project"}, {"formula": "PdAl", "space_group": "P2_13", "share_of_atoms": 0.333, "formation_energy_eV_per_atom": -0.926, "structure_is_from": "the Materials Project"}], "energy_above_that_mixture_meV_per_atom": 31}, "notes_on_the_results": {"notes": ["The magnetic order is undecided, since the lowest states are too close to rank with confidence."]}, "run_times": {"relaxation_and_ground_state": ["The learned potential PET-MAD, first guess at the structure, which DFT may not use (6 atoms): 16 s on 4 vCPUs (AMD EPYC).", "r²SCAN single point, 8 runs: from 9 s (6 atoms, 484 k-points, light settings) to 24 s (6 atoms, 1,152 k-points, spin-polarised) on 4 vCPUs (AMD EPYC), summing to 1.9 min.", "r²SCAN single point, 8 runs (spin-polarised): from 12 s (12 atoms, 256 k-points, light settings) to 51 s (24 atoms, 288 k-points) on 16 vCPUs (AMD EPYC), summing to 3.0 min.", "r²SCAN relaxation, 3 runs (spin-polarised): from 8 s (6 atoms, 486 k-points, 5 steps) to 99 s (24 atoms, 288 k-points, 6 steps) on 16 vCPUs (AMD EPYC), summing to 2.6 min.", "r²SCAN single point, 2 runs (12 atoms, 256 k-points, spin-polarised, light settings): 39 to 50 s each on 4 vCPUs (AMD EPYC).", "r²SCAN single point with band energies (24 atoms, 288 k-points, bands at 104 k-points, spin-polarised): 63 s on 16 vCPUs (AMD EPYC).", "Together these used 2.0 vCPU-hours."]}}